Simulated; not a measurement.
{"formula": "Y2TiGe2", "space_group": "P4/mbm", "property": "magnetocrystalline anisotropy and orbital moments", "method": {"name": "r²SCAN with spin–orbit coupling, in the projected form, by second variation, summed by tetrahedra, without the spins' canting", "program": "dft", "known_error": "On 20 ferromagnetic metals in our tests, given their measured structures and orders, it had the measured easy direction for 16 and the anisotropy constant within a factor of two for 10, but another order can reverse its sign. r²SCAN has no unique form for spins that can tilt. On 60 random magnets with small cells, in the DFT code but with smearing, older PAW data and coarser k-meshes, the spin–orbit part in its multicollinear form, which we trust less, differed from the projected form's by a median of 21%, and had the other sign for 6."}, "notes": ["In the calculated order, spins are opposed in all of the Ti–Ti pairs at 4.25 Å and in none at 5.08 Å. The real crystal's pattern can be another.", "The anisotropy is for 0 K, and includes the dipolar energy. We haven't tested the orbital moments against measurements.", "The remaining notes are on the crystal's structure and ground state.", "r²SCAN can give a metal moments that are too large, or that the real one lacks, and can choose the wrong order."], "caution": "Some of these results are doubtful; see the notes after them.", "structure": {"cell": {"a": 7.179, "c": 4.25}, "sites": [["Y", "4g", 0.1777, 0.6777, 0], ["Ti", "2b", 0, 0, 0.5], ["Ge", "4h", 0.3739, 0.8739, 0.5]], "relaxed_in": "r²SCAN", "starting_structure": "a calculated one from the Alexandria database"}, "values": {"anisotropy_constant_MJ_per_m3": -0.021, "anisotropy_energy_meV_per_magnetic_atom": -0.015, "easy_plane_at_right_angles_to": "c", "direction_is_clear_of_the_k_point_error": true, "orbital_moments_μB": {"spins along c": {"Ti": -0.035}, "spins along a": {"Ti": -0.037}}}, "ground_state": {"method": "r²SCAN", "program": "dft", "energy_above_hull_meV_per_atom": 79, "magnetic_order": "antiferromagnetic"}, "notes_on_the_results": {"notes": ["Spin–orbit coupling is added to the collinear state by second variation. In r²SCAN the spin moments within atomic spheres are Ti ±1.44, Ge ±0.03 μB.", "The spins lie in the plane at right angles to c. Along c they cost 0.0145 meV per magnetic atom more, so K = −0.0213 MJ/m³, to within about 0.0018 from the k-points and how they are summed.", "In meV per magnetic atom, the energy along a less that along c is made of −0.0002 from spin–orbit coupling in second variation with smearing, +0.0025 from removing the smearing and −0.0168 from the dipolar fields between the atoms (without a sample's shape). Half the change in each element's spin–orbit energy is Y −0.0054, Ti −0.0041, Ge +0.0093. That splits what two elements cause together equally between them, and would add up to the first part if second order were exact. The shares leave out what removing the smearing adds, so they are at best a rough guide to which element causes the anisotropy.", "Orbital moments are means over a site's atoms, projected on orthogonalised (Löwdin) atomic orbitals, in second variation, and positive where parallel to the atom's spin.", "The elements' parts nearly cancel, so second variation may be far off a self-consistent result.", "The dipolar part is summed over the spin density of the run without spin–orbit coupling. It leaves out each atom's field on itself, taking an atom to be all the points that lie nearest to it. With touching spheres as the atoms, it would be −0.0135 meV per magnetic atom, in place of −0.0168.", "In its projected form, r²SCAN sees the spin density only along the direction that is being tested, so a tilt of the spins away from that direction has no exchange field. Symmetry lets the spins cant when they lie along some of these directions. The projected form leaves out the energy of that canting, which can exceed the whole anisotropy, and reverse its sign.", "By the DFT code's own check, second variation's spin–orbit part may be off even in sign, through terms of higher order in the coupling or too coarse a k-mesh.", "The finest k-mesh has 864 points. The directions' energies are summed on it by tetrahedra, which have no smearing but converge more slowly with the k-mesh. The density, the spin and orbital moments and the elements' shares have a Gaussian smearing of 0.1 eV. The PAW data and the cutoff, of 396 eV, are the defaults of the DFT code."]}, "run_times": {"this_property": ["r²SCAN single point (20 atoms, 108 k-points, spin-polarised): 30 s on 8 vCPUs (Intel Xeon).", "NumPy and SciPy, dipolar sum over the spin density: 11 s on 8 vCPUs (Intel Xeon).", "r²SCAN single point with force-theorem magnetic anisotropy, continued from the converged state (20 atoms, 108 k-points, 864-point k-mesh for the non-self-consistent bands, spin-polarised): 5.2 min on 8 vCPUs (Intel Xeon).", "Together these used 47 vCPU-minutes."]}}